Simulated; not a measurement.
{"formula": "BaCu2Te2Se6", "space_group": "P-1", "property": "orbital make-up of the electronic states", "method": {"name": "r²SCAN+rVV10, with Löwdin's projections of the states", "program": "our DFT code", "known_error": "In our tests on 61 crystals, our DFT code and VASP agreed within 0.05 eV on a centre and 1 point on a share nine times in ten, but another choice of orbitals often changes a share by 10 to 60% of itself, and typically moves a centre by 0.1 eV, or by 0.3 for an early metal's d and 0.7 for a metal's p."}, "notes": ["Our DFT code projects the states on free atoms' orbitals, made orthogonal by Löwdin's method, and our own script averages over energy, so counts and shares are approximate.", "A shell's centre is the mean energy of the middle 80% of its filled states, over all its element's atoms, and its marks are the means around their 10% and 90% points. Its count includes its share of the bonds, so a formally empty shell has one too.", "Energies are from the valence-band top, and states are counted down to −12 eV, or −17 for Ba 5p, Te 5s, Te 5p and Se 4p. A shell may have gaps between its marks, so its centre is a mean and needn't be a level. Weight in a distant band can pull a mark far out, and the centre too.", "The shares of the highest filled and the lowest empty state are means over any states that are degenerate with them. Those within 0.3 eV can differ, since a flatter band nearby can outweigh that state.", "The rest of the states lies in shells that aren't named, such as most elements' outer s, or in no orbital, as between the atoms. Most metals' empty p shells aren't projected on, so their neighbours' counts and shares take in part of that weight.", "The empty d shell of Ba is projected on for the shares, and not for the counts.", "The d shell of Ba is wide enough to take in part of the neighbours' states, so its weight in the filled states can be too high.", "These states are calculated without spin–orbit coupling, which would split Ba 5p, Se 4p and Te 5p.", "The remaining notes are on the crystal's structure and ground state.", "r²SCAN+rVV10 puts Cu's and Ag's filled d levels too high, so such a compound's gap is typically 0.6 to 1.1 eV too narrow, and can close."], "caution": "The crystal's structure or ground state is in some doubt; see the notes after the results.", "structure": {"cell": {"a": 7.314, "b": 6.694, "c": 7.172, "alpha": 69.39, "beta": 76.39, "gamma": 66.38}, "sites": [["Ba", "1a", 0, 0, 0], ["Cu", "2i", 0.4924, 0.1927, 0.6356], ["Te", "2i", -0.0286, 0.3429, 0.3289], ["Se", "2i", 0.2842, 0.6354, 0.3573], ["Se", "2i", 0.2946, 0.3258, 0.9121], ["Se", "2i", 0.3072, 0.9906, 0.5971]], "relaxed_in": "r²SCAN+rVV10", "starting_structure": "a calculated one from the Alexandria database"}, "values": {"filled_shells": {"Ba 5p": {"electrons_per_atom": 6.0, "centre_eV": -13.26, "lower_mark_eV": -13.9, "upper_mark_eV": -12.6}, "Cu 3d": {"electrons_per_atom": 9.5, "centre_eV": -3.21, "lower_mark_eV": -4.6, "upper_mark_eV": -1.9}, "Te 5s": {"electrons_per_atom": 1.9, "centre_eV": -11.29, "lower_mark_eV": -14.3, "upper_mark_eV": -6.4}, "Te 5p": {"electrons_per_atom": 3.8, "centre_eV": -3.28, "lower_mark_eV": null, "upper_mark_eV": -0.6}, "Se 4p": {"electrons_per_atom": 4.6, "centre_eV": -2.89, "lower_mark_eV": -5.5, "upper_mark_eV": -0.8}}, "shares_within_0.3_eV_of_the_valence_band_top_percent": {"Se 4p": 49, "Te 5p": 41, "Cu 3d": 4, "Ba 5d": 2, "Te 5s": 1, "the rest": 3}, "shares_within_0.3_eV_of_the_conduction_band_bottom_percent": {"Se 4p": 62, "Cu 3d": 17, "Te 5p": 9, "Ba 5d": 6, "Te 5s": 1, "the rest": 6}, "shares_of_the_highest_filled_state_percent": {"Se 4p": 49, "Te 5p": 43, "Ba 5d": 3, "Cu 3d": 2, "Te 5s": 1, "the rest": 3}, "shares_of_the_lowest_empty_state_percent": {"Se 4p": 53, "Ba 5d": 14, "Te 5p": 13, "Cu 3d": 12, "Te 5s": 1, "the rest": 7}}, "ground_state": {"method": "r²SCAN+rVV10", "program": "our DFT code", "energy_above_hull_meV_per_atom": 97, "magnetic_order": "none"}, "notes_on_the_results": {"notes": ["Part of Te 5p lies far down, among the s bands, which pull its lower mark down to −7.5 eV, so that isn't given as a value.", "The highest energy at which Ba 5p holds most of the states is −13.06 eV, with no empty range between that and the next filled states.", "The remaining notes are on the crystal's structure and ground state.", "The crystal's relaxation moved far from the starting structure."]}, "run_times": {"this_property": ["Our DFT code, r²SCAN+rVV10 single point with density of states, 2 runs (11 atoms, 5×5×5 k-mesh, 810-point k-mesh for the density of states): 75 to 82 s each on 16 vCPUs (AMD EPYC).", "Of these, the runs added for the analysis of the shells (methods run: r²SCAN+rVV10) used 20 vCPU-minutes.", "Of these, the runs added for the analysis of the band edges (methods run: r²SCAN+rVV10) used 22 vCPU-minutes.", "A calculation may also rest on runs that weren't added for it."]}}